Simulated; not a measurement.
{"formula": "RbCeZnTe3", "space_group": "Cmcm", "property": "band gap", "method": {"name": "HSE06, without phonons or spin–orbit coupling", "program": "dft", "known_error": "We have no test on such magnets, and in our tests on 44 magnetic insulators of 3d metals HSE06 missed the measured gap by 0.7 eV on average."}, "notes": ["Whether the gap is direct is judged in the zone of the magnetic cell, which is twice as large as the crystal's primitive cell and folds its bands.", "Spin–orbit coupling, which is left out, splits a partly filled f shell, and may change this gap markedly.", "The remaining notes are on the crystal's structure and ground state.", "r²SCAN leaves the 4f electron of trivalent Ce at the Fermi level, which can make an insulator a metal. A partly filled 4f shell has several states in r²SCAN, and a calculation can end in one that is up to 0.1 eV per atom above the lowest.", "r²SCAN+rVV10 can choose the wrong magnetic order, or give one to a crystal that really has none."], "caution": "The crystal's structure or ground state is in some doubt; see the notes after the results.", "values": {"band_gap_eV": 2.28, "gap_type": "indirect, but nearly direct", "least_direct_gap_eV": 2.31, "band_gap_with_spin_orbit_eV": null}, "structure": {"cell": {"a": 4.5, "b": 15.842, "c": 12.011}, "sites": [["Rb", "4c", 0, 0.2546, 0.25], ["Ce", "4a", 0, 0, 0], ["Zn", "4c", 0, 0.5396, 0.25], ["Te", "4c", 0, 0.9363, 0.25], ["Te", "8f", 0, 0.3675, 0.5675]], "relaxed_in": "r²SCAN+rVV10", "starting_structure": "a calculated one from the Open Quantum Materials Database"}, "ground_state": {"method": "r²SCAN+rVV10", "program": "dft", "energy_above_hull_meV_per_atom": 6, "band_gap_eV": 1.05, "band_gap_with_spin_orbit_eV": 1.0, "magnetic_order": "antiferromagnetic", "kind_of_order_is_decided_in_this_method": false}, "notes_on_the_results": {"notes": ["HSE06 with spin–orbit coupling isn't set up here for magnets. The change that the coupling makes in r²SCAN+rVV10 would leave a gap of 2.23 eV, but what it does to this partly filled shell there needn't hold in HSE06.", "The remaining notes are on the crystal's structure and ground state.", "The magnetic order is undecided, since the states that were compared may fill their orbitals differently."]}, "run_times": {"this_property": ["HSE06 single point with band energies (24 atoms, 8 k-points, bands at 4 k-points, spin-polarised): 25 min on 32 vCPUs (Intel Xeon)."]}}